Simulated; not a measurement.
{"formula": "Li3Ba2NbN4", "space_group": "C2/c", "property": "spin–orbit splittings at the band edges", "method": {"name": "r²SCAN with spin–orbit coupling", "program": "dft", "known_error": "In our tests on 11 semiconductors with no atom heavier than tellurium, r²SCAN's split-off energies were typically 5% under the measured ones (in Carrier and Wei, arXiv:cond-mat/0403409), while its gaps are usually too narrow, and its spin splittings have had only one test against measurement (Sakano et al., arXiv:1205.3005)."}, "notes": ["The bands, and so the gap, were made self-consistent with spin–orbit coupling, with no atom moved.", "The crystal has an inversion, which with time reversal keeps every level twofold, so no band's spins are split.", "Coordinates of k are in the reciprocal axes of the conventional cell.", "The remaining notes are on the crystal's structure and ground state.", "The gap in r²SCAN is typically 20 to 30% too narrow, by our tests."], "structure": {"cell": {"a": 11.245, "b": 5.653, "c": 11.049, "beta": 118.75}, "sites": [["Li", "4e", 0, 0.1145, 0.25], ["Li", "8f", 0.1777, 0.2077, 0.544], ["Ba", "8f", 0.1518, 0.2821, 0.1113], ["Nb", "4e", 0, 0.6357, 0.25], ["N", "8f", 0.0777, 0.1611, 0.6624], ["N", "8f", 0.1376, 0.4282, 0.3873]], "relaxed_in": "r²SCAN", "starting_structure": "a calculated one from the Materials Project"}, "values": {"r²SCAN_gap_without_the_coupling_eV": 2.82, "r²SCAN_gap_with_the_coupling_eV": 2.82, "valence_top_at": "near k = (0.5, 0.37, −0.5)", "conduction_bottom_at": "near k = (0.15, 0, −0.44)", "valence_spin_splitting_meV": 0, "valence_spin_splitting_coefficient_α_eV_Å": 0, "conduction_spin_splitting_meV": 0, "conduction_spin_splitting_coefficient_α_eV_Å": 0}, "ground_state": {"method": "r²SCAN", "program": "dft", "energy_above_hull_meV_per_atom": 4, "magnetic_order": "none"}, "notes_on_the_results": {"notes": ["Without the coupling, neither edge is a threefold level that lies clear of the other bands, so no split-off energy is given."]}, "run_times": {"this_property": ["r²SCAN+SOC single point with band energies (20 atoms, 30 k-points, with a search for the band edges over many further k-points): 24 s on 16 vCPUs (AMD EPYC)."]}}